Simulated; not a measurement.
{"formula": "ScRhIn", "space_group": "Pnma", "property": "orbital make-up of the electronic states", "method": {"name": "r²SCAN, with Löwdin's projections of the states", "program": "our DFT code", "known_error": "In our tests on 61 crystals, our DFT code and VASP agreed within 0.05 eV on a centre and 1 point on a share nine times in ten, but another choice of orbitals often changes a share by 10 to 60% of itself, and typically moves a centre by 0.1 eV, or by 0.3 for an early metal's d and 0.7 for a metal's p."}, "notes": ["Our DFT code projects the states on free atoms' orbitals, made orthogonal by Löwdin's method, and our own script averages over energy, so counts and shares are approximate.", "A shell's centre is the mean energy of the middle 80% of its filled states, over all its element's atoms, and its marks are the means around their 10% and 90% points. Its count includes its share of the bonds, so a formally empty shell has one too.", "Energies are from the Fermi level, and states are counted down to −12 eV, or −17 for Sc 3d, In 5s and In 5p. A shell may have gaps between its marks, so its centre is a mean and needn't be a level. Weight in a distant band can pull a mark far out, and the centre too.", "Densities of states are of both spins, and are converged to about 5%, except beside narrow peaks and in dips. Those at the Fermi level are averaged over about 0.1 eV, so beside a steep edge they take in its tail.", "The rest of the states lies in shells that aren't named, such as most elements' outer s, or in no orbital, as between the atoms. Most metals' empty p shells aren't projected on, so their neighbours' counts and shares take in part of that weight.", "The d shell of Sc is wide enough to take in part of the neighbours' states, so its weight in the filled states and at the Fermi level can be too high.", "These states are calculated without spin–orbit coupling, which would split In 5p."], "values": {"filled_shells": {"Sc 3d": {"electrons_per_atom": 1.7, "centre_eV": -2.19, "lower_mark_eV": -4.6, "upper_mark_eV": -0.4}, "Rh 4d": {"electrons_per_atom": 8.5, "centre_eV": -2.53, "lower_mark_eV": -3.7, "upper_mark_eV": -1.4}, "In 5s": {"electrons_per_atom": 1.1, "centre_eV": -6.22, "lower_mark_eV": -8.4, "upper_mark_eV": -2.1}, "In 5p": {"electrons_per_atom": 2.3, "centre_eV": -3.03, "lower_mark_eV": -6.2, "upper_mark_eV": -0.6}}, "states_at_the_fermi_level_per_eV_per_atom": 0.37, "mean_states_per_eV_per_atom_in_ranges_from_the_fermi_level": {"−1.5 to 0 eV": 0.53, "−0.3 to 0 eV": 0.4, "0 to 0.3 eV": 0.43, "0 to 1.5 eV": 0.64}, "shares_at_the_fermi_level_percent": {"Sc 3d": 31, "In 5p": 28, "Rh 4d": 26, "In 5s": 4, "the rest": 11}, "states_at_the_fermi_level_per_eV_per_atom_of_its_element": {"Sc 3d": 0.35, "Rh 4d": 0.29, "In 5s": 0.043, "In 5p": 0.31}}, "structure": {"cell": {"a": 6.61, "b": 3.908, "c": 8.902}, "sites": [["Sc", "4c", 0.0266, 0.25, 0.1801], ["Rh", "4c", 0.2526, 0.25, 0.8424], ["In", "4c", 0.1575, 0.25, 0.5509]], "relaxed_in": "r²SCAN", "starting_structure": "a calculated one from the Alexandria database"}, "ground_state": {"method": "r²SCAN", "program": "our DFT code", "energy_above_hull_meV_per_atom": 71, "magnetic_order": "none"}, "notes_on_the_results": {"notes": ["Within 1.5 eV of the Fermi level the density of states, per eV and atom and averaged over about 0.1 eV, is highest (1.23) at the upper end of that range. Within 1.5 eV of the Fermi level it is lowest (0.37) at the Fermi level."]}, "run_times": {"this_property": ["Our DFT code, r²SCAN single point with density of states (12 atoms, 216 k-points, 1,360-point k-mesh for the density of states): 67 s on 16 vCPUs (Intel Xeon)."]}}